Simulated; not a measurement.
{"formula": "Ba2Pt5Si4", "space_group": "C2/m", "property": "relaxed structure and formation energy", "method": {"name": "r²SCAN", "program": "our DFT code", "known_error": "On alloys and other crystals with few anions or none in our tests, it missed measured formation enthalpies by 0.05 eV per atom and volumes by 1.5% on average. Its competing phases and elements may have used any of our builds. Put on one zero, their energies agreed within 0.13 meV per atom in nine of ten, but about one magnetic run in fifty ended in another state."}, "notes": ["A learned potential took the relaxation's first steps, and DFT finished it. No distortion of lower symmetry was looked for, except any that an order of spins or orbitals brings, so the crystal may be unstable against one.", "The values with spin–orbit coupling rest on a further run, with no atom moved. All the others leave it out. In our tests on six compounds, our DFT code and VASP differed by 0.01 eV per atom on average in the coupling's effect on the formation energy.", "The hull is built from a list of measured and predicted phases of these elements, in the same method. Most of those were relaxed by a learned potential and then loosely by DFT, which in a few left the potential's cell as it was.", "In our tests the cohesive energies of 22 transition metals missed by 0.4 eV per atom on average, and a compound carries its elements' errors in proportion.", "The states at the Fermi level are averaged over about 0.1 eV.", "A label such as Pt1 counts that element's sites, in the structure's order.", "The formation energy is relative to bcc Ba, fcc Pt and diamond Si.", "Our list of phases has no other structure of this formula, so none was compared."], "values": {"formation_energy_eV_per_atom": -0.894, "energy_above_hull_meV_per_atom": 101, "cohesive_energy_eV_per_atom": 5.54, "band_gap_eV": 0.0, "states_at_fermi_level_per_eV_per_atom": 0.46, "unenhanced_sommerfeld_coefficient_mJ_per_K2_per_mol_of_atoms": 1.1, "density_g_per_cm3": 9.75, "volume_Å3_per_atom": 21.1, "magnetic_order": "none", "formation_energy_with_spin_orbit_eV_per_atom": -0.87, "band_gap_with_spin_orbit_eV": 0.0, "states_at_fermi_level_with_spin_orbit_per_eV_per_atom": 0.45, "dimensions_of_bonding": 3, "is_polar": false, "nearest_neighbours_Å": {"Pt–Si": 2.35, "Ba–Si": 3.27}, "neighbours": {"Ba": "5 Si at 3.27 to 3.64 Å, 11 Pt at 3.38 to 3.95 Å and 1 Ba at 3.50 Å", "Pt1": "4 Si (2 at 2.40 and 2 at 2.45 Å), 8 Pt (4 at 3.77 and 4 at 3.96 Å) and 6 Ba (2 at 3.93 and 4 at 3.95 Å)", "Pt2": "4 Si at 2.35 to 2.55 Å, 3 Pt (1 at 2.81, 1 at 2.82 and 1 at 2.99 Å) and 4 Ba at 3.38 to 3.89 Å [1 more Pt at 3.77 Å]", "Si1": "5 Pt (2 at 2.44, 1 at 2.45 and 2 at 2.55 Å), 2 Si at 2.60 and 2.84 Å and 3 Ba (1 at 3.40 and 2 at 3.64 Å)", "Si2": "5 Pt (2 at 2.35, 1 at 2.40 and 2 at 2.51 Å), 1 Si at 2.60 Å and 2 Ba at 3.27 and 3.44 Å"}, "lowest_mixture_of_other_formulas": [{"formula": "BaPt2Si2", "space_group": "C2/c", "share_of_atoms": 0.758, "formation_energy_eV_per_atom": -1.036, "structure_is_by_analogy": true}, {"formula": "Pt2Si", "space_group": "I4/mmm", "share_of_atoms": 0.136, "formation_energy_eV_per_atom": -0.769, "structure_is_from": "the Materials Project"}, {"formula": "Ba2Pt4Si", "space_group": "I-4m2", "share_of_atoms": 0.106, "formation_energy_eV_per_atom": -0.989, "structure_is_from": "our own calculations"}], "energy_above_that_mixture_meV_per_atom": 101}, "structure": {"cell": {"a": 10.599, "b": 7.079, "c": 7.521, "beta": 124.65}, "sites": [["Ba", "4i", 0.4216, 0, 0.1515], ["Pt", "2a", 0, 0, 0], ["Pt", "8j", 0.1665, 0.1991, 0.5858], ["Si", "4i", 0.0495, 0, 0.7194], ["Si", "4i", 0.2243, 0, 0.3639]], "relaxed_in": "r²SCAN", "before_relaxation": {"source": "a calculated one from the Alexandria database", "space_group": "C2/m", "cell": {"a": 10.684, "b": 7.148, "c": 7.563, "beta": 124.98}, "sites": [["Ba", "4i", 0.4205, 0, 0.1523], ["Pt", "2a", 0, 0, 0], ["Pt", "8j", 0.1667, 0.1989, 0.5865], ["Si", "4i", 0.0504, 0, 0.7211], ["Si", "4i", 0.2261, 0, 0.3664]]}}, "notes_on_the_results": {"notes": ["No lower state came from starting with parallel spins."]}, "run_times": {"relaxation_and_ground_state": ["The learned potential PET-MAD, first guess at the structure, which DFT may not use (11 atoms): 10 s on 4 vCPUs (AMD EPYC).", "Our DFT code, r²SCAN single point, 2 runs (11 atoms): 12 s (45 k-points, spin-polarised) and 21 s (144 k-points, light settings) on 4 vCPUs (Intel Xeon).", "Our DFT code, r²SCAN single point, 3 runs (11 atoms): from 8 s (392 k-points) to 19 s (144 k-points, spin-polarised, light settings) on 16 vCPUs, summing to 35 s.", "Our DFT code, r²SCAN relaxation, 2 runs (11 atoms, 6 steps): 8 s (180 k-points) and 36 s (392 k-points) on 16 vCPUs.", "Our DFT code, r²SCAN single point with band energies (11 atoms, 6×6×6 k-mesh, bands at 282 k-points): 24 s on 16 vCPUs (Intel Xeon).", "Our DFT code, r²SCAN single point with density of states (11 atoms, 80 k-points, 640-point k-mesh for the density of states): 10 s on 16 vCPUs (AMD EPYC).", "Our DFT code, r²SCAN+SOC single point with density of states (11 atoms, 80 k-points, 640-point k-mesh for the density of states): 30 s on 16 vCPUs (AMD EPYC).", "Together these used 41 vCPU-minutes."]}}